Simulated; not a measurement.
{"formula": "K2MnNp2Se6", "space_group": "C2/m", "property": "orbital make-up of the electronic states", "method": {"name": "r²SCAN+rVV10, with Löwdin's projections of the states", "program": "our DFT code", "known_error": "In our tests on 61 crystals, our DFT code and VASP agreed within 0.05 eV on a centre and 1 point on a share nine times in ten, but another choice of orbitals often changes a share by 10 to 60% of itself, and typically moves a centre by 0.1 eV, or by 0.3 for an early metal's d and 0.7 for a metal's p."}, "notes": ["Our DFT code projects the states on free atoms' orbitals, made orthogonal by Löwdin's method, and our own script averages over energy, so counts and shares are approximate.", "A shell's centre is the mean energy of the middle 80% of its filled states, over all its element's atoms, and its marks are the means around their 10% and 90% points. Its count includes its share of the bonds, so a formally empty shell has one too.", "Energies are from the valence-band top, and states are counted down to −12 eV, or −17 for K 3p, Np 6d and Se 4p. A shell may have gaps between its marks, so its centre is a mean and needn't be a level. Weight in a distant band can pull a mark far out, and the centre too.", "In reality the 5f states of Np are much changed by spin–orbit coupling and by correlation, which are left out, so their figures are only a rough guide.", "The shares of the highest filled and the lowest empty state are means over any states that are degenerate with them. Those within 0.3 eV can differ, since a flatter band nearby can outweigh that state.", "The rest of the states lies in shells that aren't named, such as most elements' outer s, or in no orbital, as between the atoms. Most metals' empty p shells aren't projected on, so their neighbours' counts and shares take in part of that weight.", "The d shell of Np is wide enough to take in part of the neighbours' states, so its weight in the filled states can be too high.", "These states are calculated without spin–orbit coupling, which would split Se 4p.", "The remaining notes are on the crystal's structure and ground state.", "A partly filled 5f shell has several states in r²SCAN, and a calculation can end in one that is up to 0.1 eV per atom above the lowest, with another gap and another ranking of the magnetic orders.", "The ground state's moments on neptunium are the spins alone, without the orbital moments that spin–orbit coupling brings. The real moments on neptunium, and their order, may be quite different, or they may vanish.", "r²SCAN puts the filled 5f levels of neptunium too high and the empty ones too low, so the real gap may be much wider than r²SCAN's.", "r²SCAN+rVV10 can choose the wrong magnetic order, or give one to a crystal that really has none."], "structure": {"cell": {"a": 7.055, "b": 12.205, "c": 8.045, "beta": 106.91}, "sites": [["K", "4g", 0, 0.1661, 0], ["Mn", "2c", 0, 0, 0.5], ["Np", "4h", 0, 0.3337, 0.5], ["Se", "4i", 0.2588, 0, 0.3011], ["Se", "8j", 0.2313, 0.1646, 0.701]], "relaxed_in": "r²SCAN+rVV10", "starting_structure": "a calculated one from the Alexandria database"}, "values": {"filled_shells": {"K 3p": {"electrons_per_atom": 6.0, "centre_eV": -13.59, "lower_mark_eV": -13.7, "upper_mark_eV": -13.4}, "Mn 3d": {"electrons_per_atom": 5.3, "centre_eV": -2.69, "lower_mark_eV": -3.4, "upper_mark_eV": -0.8}, "Np 6d": {"electrons_per_atom": 2.3, "centre_eV": null, "lower_mark_eV": null, "upper_mark_eV": -1.4}, "Np 5f": {"electrons_per_atom": 3.9, "centre_eV": -0.94, "lower_mark_eV": -1.9, "upper_mark_eV": -0.4}, "Se 4p": {"electrons_per_atom": 4.7, "centre_eV": -2.0, "lower_mark_eV": -3.4, "upper_mark_eV": -0.8}}, "shares_within_0.3_eV_of_the_valence_band_top_percent": {"Se 4p": 58, "Mn 3d": 20, "Np 5f": 15, "Np 6d": 4, "the rest": 3}, "shares_within_0.3_eV_of_the_conduction_band_bottom_percent": {"Np 5f": 84, "Se 4p": 9, "Np 6d": 3, "Mn 3d": 1, "the rest": 2}, "shares_of_the_highest_filled_state_percent": {"Se 4p": 62, "Mn 3d": 21, "Np 5f": 11, "Np 6d": 4, "the rest": 2}, "shares_of_the_lowest_empty_state_percent": {"Np 5f": 88, "Se 4p": 5, "Np 6d": 4, "Mn 3d": 1, "the rest": 3}}, "ground_state": {"method": "r²SCAN+rVV10", "program": "our DFT code", "energy_above_hull_meV_per_atom": 40, "magnetic_order": "antiferromagnetic"}, "notes_on_the_results": {"notes": ["Part of Np 6d lies far down, among the s bands, which pull its lower mark down to −12.1 eV, and can pull its centre too, which comes out at −3.80 eV, so neither is given as a value.", "The highest energy at which K 3p holds most of the states is −13.49 eV, and the next band begins 0.65 eV above that."]}, "run_times": {"this_property": ["Our DFT code, r²SCAN+rVV10 single point with density of states (22 atoms, 45 k-points, 288-point k-mesh for the density of states, spin-polarised): 6.2 min on 16 vCPUs (Intel Xeon)."]}}